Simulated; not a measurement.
{"formula": "Th2Hg3Sn3", "space_group": "Pmmm", "property": "relaxed structure and formation energy", "method": {"name": "r²SCAN", "program": "our DFT code", "known_error": "On alloys and other crystals with few anions or none in our tests, it missed measured formation enthalpies by 0.05 eV per atom and volumes by 1.5% on average. Its competing phases and elements may have used any of our builds. Put on one zero, their energies agreed within 0.13 meV per atom in nine of ten, but about one magnetic run in fifty ended in another state."}, "notes": ["A learned potential took the relaxation's first steps, and DFT finished it. No distortion of lower symmetry was looked for, except any that an order of spins or orbitals brings, so the crystal may be unstable against one.", "The values with spin–orbit coupling rest on a further run, with no atom moved. All the others leave it out. In our tests on ThN and ThTe, the coupling raised the formation energy by 0.01 eV per atom in our DFT code, but by 0.06 and 0.03 in VASP.", "The hull is built from a list of measured and predicted phases of these elements, in the same method. Most of those were relaxed by a learned potential and then loosely by DFT, which in a few left the potential's cell as it was.", "In our tests the cohesive energies of Th to Cm missed by up to 1 eV per atom.", "The states at the Fermi level are averaged over about 0.1 eV.", "A label such as Hg1 counts that element's sites, in the structure's order.", "Our list of phases has no other structure of this formula, so none was compared.", "r²SCAN puts grey tin, the reference for Sn, about 0.1 eV per atom too far below white tin, the metal (against the real difference in Mehl et al., arXiv:2010.07168). So a metal's formation energy can be about 0.1 eV too high for each Sn atom, as our fit to measured intermetallics also finds, with a wide scatter. That changes its energy above the hull only where elemental Sn is a competing phase.", "Thorium has no stable isotope, so this crystal is radioactive."], "values": {"formation_energy_eV_per_atom": -0.399, "energy_above_hull_meV_per_atom": 7, "cohesive_energy_eV_per_atom": 3.28, "band_gap_eV": 0.0, "states_at_fermi_level_per_eV_per_atom": 0.55, "unenhanced_sommerfeld_coefficient_mJ_per_K2_per_mol_of_atoms": 1.29, "density_g_per_cm3": 11.34, "volume_Å3_per_atom": 26.03, "magnetic_order": "none", "formation_energy_with_spin_orbit_eV_per_atom": -0.423, "band_gap_with_spin_orbit_eV": 0.0, "states_at_fermi_level_with_spin_orbit_per_eV_per_atom": 0.55, "dimensions_of_bonding": 3, "is_polar": false, "nearest_neighbours_Å": {"Hg–Hg": 3.24, "Hg–Sn": 3.27, "Th–Sn": 3.27}, "neighbours": {"Th": "6 Sn (2 at 3.27, 2 at 3.30 and 2 at 3.32 Å) and 6 Hg (2 at 3.35 and 4 at 3.36 Å) [cuboctahedron]", "Hg1": "4 Hg at 3.24 Å, 4 Th at 3.35 Å and 4 Sn at 3.36 Å [cuboctahedron]", "Hg2": "2 Hg at 3.24 Å, 6 Sn (2 at 3.27, 2 at 3.35 and 2 at 3.38 Å) and 4 Th at 3.36 Å [cuboctahedron]", "Sn1": "8 Hg (4 at 3.27 and 4 at 3.36 Å) and 4 Th at 3.32 Å [cuboctahedron]", "Sn2": "4 Th at 3.27 Å, 4 Sn at 3.36 Å and 4 Hg at 3.38 Å [cuboctahedron]", "Sn3": "4 Th at 3.30 Å, 4 Hg at 3.35 Å and 4 Sn at 3.36 Å [cuboctahedron]"}, "lowest_mixture_of_other_formulas": [{"formula": "ThHg2Sn", "space_group": "P4/mmm", "share_of_atoms": 0.5, "formation_energy_eV_per_atom": -0.375, "structure_is_from": "OQMD"}, {"formula": "ThSn2", "space_group": "Cmcm", "share_of_atoms": 0.375, "formation_energy_eV_per_atom": -0.583, "structure_is_from": "the Materials Project"}, {"formula": "Hg", "share_of_atoms": 0.125}], "energy_above_that_mixture_meV_per_atom": 7}, "structure": {"cell": {"a": 4.71, "b": 4.801, "c": 9.208}, "sites": [["Th", "2q", 0, 0, 0.2544], ["Hg", "1e", 0, 0.5, 0], ["Hg", "2t", 0.5, 0.5, 0.2417], ["Sn", "1b", 0.5, 0, 0], ["Sn", "1d", 0.5, 0, 0.5], ["Sn", "1g", 0, 0.5, 0.5]], "relaxed_in": "r²SCAN", "before_relaxation": {"source": "a calculated one from the Open Quantum Materials Database", "space_group": "Pmmm", "cell": {"a": 4.732, "b": 4.814, "c": 9.244}, "sites": [["Th", "2q", 0, 0, 0.2546], ["Hg", "1e", 0, 0.5, 0], ["Hg", "2t", 0.5, 0.5, 0.2462], ["Sn", "1b", 0.5, 0, 0], ["Sn", "1d", 0.5, 0, 0.5], ["Sn", "1g", 0, 0.5, 0.5]]}}, "notes_on_the_results": {"notes": ["The formation energy is relative to fcc Th, solid Hg and grey Sn.", "The relaxed crystal is itself among the listed phases, one from OQMD.", "No lower state came from starting with parallel or opposed spins."]}, "run_times": {"relaxation_and_ground_state": ["The learned potential PET-MAD, first guess at the structure, which DFT may not use (8 atoms): 25 s on 4 vCPUs (AMD EPYC).", "Our DFT code, r²SCAN single point, 13 runs: from 8 s (8 atoms, 180 k-points, light settings) to 49 s (16 atoms, 96 k-points, spin-polarised, light settings) on 4 vCPUs, summing to 5.0 min.", "Our DFT code, r²SCAN single point (16 atoms, 90 k-points, spin-polarised, light settings): 24 s on 16 vCPUs (Intel Xeon).", "Our DFT code, r²SCAN relaxation, 2 runs (8 atoms): 18 s (180 k-points, 5 steps) and 50 s (448 k-points, 4 steps) on 4 vCPUs.", "Our DFT code, r²SCAN single point with band energies (8 atoms, 216 k-points, bands at 203 k-points): 27 s on 4 vCPUs (Intel Xeon 6975P-C).", "Our DFT code, r²SCAN single point with density of states (8 atoms, 108 k-points, 864-point k-mesh for the density of states): 23 s on 4 vCPUs (Intel Xeon 6975P-C).", "Our DFT code, r²SCAN+SOC single point with density of states (8 atoms, 108 k-points, 864-point k-mesh for the density of states): 19 s on 16 vCPUs (AMD EPYC).", "Together these used 41 vCPU-minutes."]}}